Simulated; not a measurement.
{"formula": "SrCrSi4O10", "space_group": "P4/ncc", "property": "band gap and magnetic moments under pressure", "method": {"name": "r²SCAN+U (U = 1 eV on Cr), from cells of slightly less and more volume with the shape and atoms relaxed, at 0 K", "program": "dft", "known_error": "In our tests of r²SCAN on nine mostly stiff crystals without moments, the gap's dE/d ln V was on average 1.0 eV from the measured one and its dE/dP 7 meV per GPa, though a soft crystal's error per GPa can be many times that, and those tests say nothing of a magnet's slopes."}, "notes": ["The remaining notes are on the crystal's structure and ground state.", "In our tests on oxides, the gap in r²SCAN with a U missed measured ones by 0.5 eV on average, and was about as often too wide as too narrow.", "r²SCAN+U can choose the wrong magnetic order, or give one to a crystal that really has none."], "caution": "The crystal's structure or ground state is in some doubt; see the notes after the results.", "structure": {"origin_choice": 2, "cell": {"a": 7.469, "c": 15.612}, "sites": [["Sr", "4b", 0.75, 0.25, 0], ["Cr", "4c", 0.25, 0.25, 0.0859], ["Si", "16g", 0.0089, 0.0731, 0.3494], ["O", "8f", 0.5365, 0.4635, 0.25], ["O", "16g", 0.0018, 0.2114, 0.8685], ["O", "16g", 0.0105, 0.1318, 0.0858]], "relaxed_in": "r²SCAN+U (U = 1 eV on Cr)", "starting_structure": "a measured one from the Crystallography Open Database"}, "values": {"gap_slope_with_pressure_meV_per_GPa": -14.2, "gap_slope_with_log_volume_eV": 1.31, "least_direct_gap_slope_with_log_volume_eV": 1.31, "log_moment_slope_with_log_volume": 0.05, "hydrostatic_bulk_modulus_GPa": 92.2}, "ground_state": {"method": "r²SCAN+U", "program": "dft", "energy_above_hull_meV_per_atom": 3, "band_gap_eV": 3.23, "magnetic_order": "antiferromagnetic", "kind_of_order_is_decided_in_this_method": false}, "notes_on_the_results": {"notes": ["With 2% less and more volume (steps of 0.02 in ln V), and the shape and atoms relaxed, in the same magnetic order, the pressure changes by +1.95 and −1.74 GPa, which is a bulk modulus of 92.2 GPa. Each 1% of volume changes a by 0.17% and c by 0.66%.", "The r²SCAN+U gap changes by −28 meV when squeezed and by +25 meV when stretched, so dE/d ln V is 1.31 eV and dE/dP is −14.2 meV per GPa.", "The gap stays direct, so the least direct gap has nearly the same slope.", "The integral of the spin density's size, which is 0.26 μB per atom, changes by −0.10% when squeezed and by +0.10% when stretched, so d ln m/d ln V is 0.05.", "The remaining notes are on the crystal's structure and ground state.", "The lowest calculated mixture of competing phases rests on the fitted energy of Cr, with which that metal's compounds are usually off by 0.1 eV for each of its atoms, and seldom by over 0.3. Alloys and other metal-rich compounds of Cr are left out in r²SCAN+U, and one of them might lower the mixture.", "The magnetic order is undecided, since the lowest states are too close to rank with confidence.", "The gap depends on the order: in r²SCAN+U and on the same k-points, another state, with a net moment of 2.0 μB per formula unit, has a gap that is 0.13 eV narrower."]}, "run_times": {"this_property": ["r²SCAN+U relaxation in a fixed cell, 5 runs (64 atoms, 75 k-points, spin-polarised): from 2.1 min (2 steps) to 4.2 min (5 steps) on 16 vCPUs (AMD EPYC), summing to 15 min.", "r²SCAN+U single point with band energies, 3 runs (64 atoms, 75 k-points, bands at 18 k-points, spin-polarised): 97 s to 1.9 min each on 16 vCPUs (AMD EPYC), summing to 5.4 min.", "Together these used 5.6 vCPU-hours."]}}